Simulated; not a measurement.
{"formula": "ZrNi5Al4", "space_group": "P4/mmm", "property": "orbital make-up of the electronic states", "method": {"name": "r²SCAN, with Löwdin's projections of the states", "program": "our DFT code", "known_error": "In our tests on 61 crystals, our DFT code and VASP agreed within 0.05 eV on a centre and 1 point on a share nine times in ten, but another choice of orbitals often changes a share by 10 to 60% of itself, and typically moves a centre by 0.1 eV, or by 0.3 for an early metal's d and 0.7 for a metal's p."}, "notes": ["Our DFT code projects the states on free atoms' orbitals, made orthogonal by Löwdin's method, and our own script averages over energy, so counts and shares are approximate.", "A shell's centre is the mean energy of the middle 80% of its filled states, over all its element's atoms, and its marks are the means around their 10% and 90% points. Its count includes its share of the bonds, so a formally empty shell has one too.", "Energies are from the Fermi level, and states are counted down to −12 eV, or −17 for Zr 4d and Al 3p. A shell may have gaps between its marks, so its centre is a mean and needn't be a level. Weight in a distant band can pull a mark far out, and the centre too.", "Densities of states are of both spins, and are converged to about 5%, except beside narrow peaks and in dips. Those at the Fermi level are averaged over about 0.1 eV, so beside a steep edge they take in its tail.", "The rest of the states lies in shells that aren't named, such as most elements' outer s, or in no orbital, as between the atoms. Most metals' empty p shells aren't projected on, so their neighbours' counts and shares take in part of that weight."], "caution": "The crystal's structure or ground state is in some doubt; see the notes after the results.", "values": {"filled_shells": {"Zr 4d": {"electrons_per_atom": 3.2, "centre_eV": -2.27, "lower_mark_eV": -4.2, "upper_mark_eV": -0.3}, "Ni 3d": {"electrons_per_atom": 8.9, "centre_eV": -2.36, "lower_mark_eV": -3.9, "upper_mark_eV": -1.2}, "Al 3p": {"electrons_per_atom": 2.4, "centre_eV": -4.46, "lower_mark_eV": -8.3, "upper_mark_eV": -1.2}}, "states_at_the_fermi_level_per_eV_per_atom": 0.57, "mean_states_per_eV_per_atom_in_ranges_from_the_fermi_level": {"−1.5 to 0 eV": 0.57, "−0.3 to 0 eV": 0.59, "0 to 0.3 eV": 0.55, "0 to 1.5 eV": 0.39}, "shares_at_the_fermi_level_percent": {"Ni 3d": 50, "Zr 4d": 20, "Al 3p": 18, "the rest": 12}, "states_at_the_fermi_level_per_eV_per_atom_of_its_element": {"Zr 4d": 1.16, "Ni 3d": 0.57, "Al 3p": 0.26}}, "structure": {"cell": {"a": 2.889, "c": 15.056}, "sites": [["Zr", "1a", 0, 0, 0], ["Ni", "1d", 0.5, 0.5, 0.5], ["Ni", "2h", 0.5, 0.5, 0.1274], ["Ni", "2h", 0.5, 0.5, 0.3133], ["Al", "2g", 0, 0, 0.2173], ["Al", "2g", 0, 0, 0.4063]], "relaxed_in": "r²SCAN", "starting_structure": "a calculated one from the Alexandria database"}, "ground_state": {"method": "r²SCAN", "program": "our DFT code", "energy_above_hull_meV_per_atom": 59, "magnetic_order": "ferromagnetic", "kind_of_order_is_decided_in_this_method": false}, "notes_on_the_results": {"notes": ["Within 1.5 eV of the Fermi level the density of states, per eV and atom and averaged over about 0.1 eV, is highest (0.90) at the lower end of that range. Within 1.5 eV of the Fermi level it is lowest (0.22) at the upper end of that range.", "The remaining notes are on the crystal's structure and ground state.", "The magnetic order is undecided, since the lowest states are too close to rank with confidence. DFT often gives a metal weak moments that the real one lacks, so this one's may not be real."]}, "run_times": {"this_property": ["Our DFT code, r²SCAN single point with density of states, 2 runs (10 atoms, 2,645-point k-mesh for the density of states, spin-polarised): 39 s (432 k-points) and 74 s (1,296 k-points) on 16 vCPUs (AMD EPYC)."]}}